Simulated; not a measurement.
{"formula": "K2AcReO6", "space_group": "Fm-3m", "property": "relaxed structure and formation energy", "method": {"name": "r²SCAN", "program": "dft", "known_error": "On oxides and halides in our tests, it missed measured formation enthalpies by 0.07 eV per atom and volumes by 1% on average."}, "notes": ["A learned potential took the relaxation's first steps, and DFT finished it. No distortion of lower symmetry was looked for, except any that an order of spins or orbitals brings, so the crystal may be unstable against one.", "The values with spin–orbit coupling rest on a further run, with no atom moved. All the others leave it out.", "The hull is built from a list of measured and predicted phases of these elements, in the same method. Most of those were relaxed by a learned potential and then loosely by DFT, which in a few left the potential's cell as it was.", "In our tests the cohesive energies of 22 transition metals missed by 0.4 eV per atom on average, and a compound carries its elements' errors in proportion.", "The formation energy is relative to bcc K, fcc Ac, hcp Re and O₂ molecules.", "Our list of phases has no other structure of this formula, so none was compared.", "Actinium has no stable isotope, so this crystal is radioactive.", "The gap in r²SCAN is typically 20 to 30% too narrow, by our tests."], "values": {"formation_energy_eV_per_atom": -2.368, "energy_above_hull_meV_per_atom": 61, "cohesive_energy_eV_per_atom": 5.35, "band_gap_eV": 2.09, "gap_is_direct": false, "least_direct_gap_eV": 2.11, "density_g_per_cm3": 5.98, "volume_Å3_per_atom": 16.3, "magnetic_order": "none", "formation_energy_with_spin_orbit_eV_per_atom": -2.36, "band_gap_with_spin_orbit_eV": 2.06, "least_direct_gap_with_spin_orbit_eV": 2.09, "dimensions_of_bonding": 3, "is_polar": false, "nearest_neighbours_Å": {"Re–O": 1.88, "Ac–O": 2.46, "K–O": 3.08}, "neighbours": {"K": "12 O at 3.08 Å [KO₁₂ cuboctahedron]", "Ac": "6 O at 2.46 Å [AcO₆ octahedron]", "Re": "6 O at 1.88 Å [ReO₆ octahedron]", "O": "1 Re at 1.88 Å, 1 Ac at 2.46 Å and 4 K at 3.08 Å"}, "shortest_distances_of_other_pairs_Å": {"K–Ac": 3.76, "K–Re": 3.76}, "lowest_mixture_of_other_formulas": [{"formula": "K3ReO5", "space_group": "P3_121", "share_of_atoms": 0.6, "formation_energy_eV_per_atom": -1.99, "structure_is_by_analogy": true}, {"formula": "Ac3ReO8", "space_group": "P2_1/c", "share_of_atoms": 0.4, "formation_energy_eV_per_atom": -3.088, "structure_is_by_analogy": true}], "energy_above_that_mixture_meV_per_atom": 61}, "structure": {"cell": {"a": 8.672}, "sites": [["K", "8c", 0.25, 0.25, 0.25], ["Ac", "4a", 0, 0, 0], ["Re", "4b", 0.5, 0.5, 0.5], ["O", "24e", 0.2837, 0, 0]], "relaxed_in": "r²SCAN", "before_relaxation": {"source": "a calculated one from the Alexandria database", "space_group": "Fm-3m", "cell": {"a": 8.753}, "sites": [["K", "8c", 0.25, 0.25, 0.25], ["Ac", "4a", 0, 0, 0], ["Re", "4b", 0.5, 0.5, 0.5], ["O", "24e", 0.2824, 0, 0]]}}, "notes_on_the_results": {"notes": ["Through its 6 O, Ac shares corners with 6 Re. Through its 6 O, Re shares corners with 6 Ac. That count leaves out K.", "No moments survive from a start with parallel spins.", "The band gap is indirect, from Γ to X. The least direct gap lies at X."]}, "run_times": {"relaxation_and_ground_state": ["The learned potential PET-MAD, first guess at the structure, which DFT may not use (10 atoms): 13 s on 4 vCPUs (Intel Xeon).", "r²SCAN single point, 3 runs (10 atoms): from 5 s (4×4×4 k-mesh) to 21 s (4×4×4 k-mesh, spin-polarised) on 4 vCPUs (Intel Xeon), summing to 33 s.", "r²SCAN relaxation (10 atoms, 4×4×4 k-mesh, 5 steps): 19 s on 4 vCPUs (Intel Xeon).", "r²SCAN single point with band energies, 3 runs (10 atoms, 4×4×4 k-mesh): from 5 s (bands at 6 k-points) to 14 s (bands at 32 k-points) on 4 vCPUs (Intel Xeon), summing to 28 s.", "r²SCAN+SOC single point with band energies (10 atoms, 4×4×4 k-mesh, bands at 7 k-points): 37 s on 4 vCPUs (Intel Xeon).", "Together these used 8.7 vCPU-minutes."]}}